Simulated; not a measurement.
{"formula": "BaLa2Te3", "space_group": "Immm", "property": "orbital make-up of the electronic states", "method": {"name": "r²SCAN+rVV10, with Löwdin's projections of the states", "program": "our DFT code", "known_error": "In our tests on 61 crystals, our DFT code and VASP agreed within 0.05 eV on a centre and 1 point on a share nine times in ten, but another choice of orbitals often changes a share by 10 to 60% of itself, and typically moves a centre by 0.1 eV, or by 0.3 for an early metal's d and 0.7 for a metal's p."}, "notes": ["Our DFT code projects the states on free atoms' orbitals, made orthogonal by Löwdin's method, and our own script averages over energy, so counts and shares are approximate.", "A shell's centre is the mean energy of the middle 80% of its filled states, over all its element's atoms, and its marks are the means around their 10% and 90% points. Its count includes its share of the bonds, so a formally empty shell has one too.", "Energies are from the Fermi level, and states are counted down to −12 eV, or −17 for Ba 5p, La 5d, Te 5s and Te 5p. A shell may have gaps between its marks, so its centre is a mean and needn't be a level. Weight in a distant band can pull a mark far out, and the centre too.", "Densities of states are of both spins, and are converged to about 5%, except beside narrow peaks and in dips. Those at the Fermi level are averaged over about 0.1 eV, so beside a steep edge they take in its tail.", "The rest of the states lies in shells that aren't named, such as most elements' outer s, or in no orbital, as between the atoms. Most metals' empty p shells aren't projected on, so their neighbours' counts and shares take in part of that weight.", "The empty d shell of Ba is projected on for the shares, and not for the counts.", "The d shells of Ba and La are wide enough to take in part of the neighbours' states, so their weight in the filled states and at the Fermi level can be too high.", "The f shell of La is empty in the free atom, so its count is mixed in from other states, and its weight in the filled states and at the Fermi level depends much on the projection.", "These states are calculated without spin–orbit coupling, which would split Ba 5p and Te 5p."], "caution": "The crystal's structure or ground state is in some doubt; see the notes after the results.", "values": {"filled_shells": {"Ba 5p": {"electrons_per_atom": 6.0, "centre_eV": -14.46, "lower_mark_eV": -14.6, "upper_mark_eV": -13.3}, "La 5d": {"electrons_per_atom": 2.2, "centre_eV": null, "lower_mark_eV": null, "upper_mark_eV": -0.2}, "La 4f": {"electrons_per_atom": 0.2, "centre_eV": -2.17, "lower_mark_eV": -4.1, "upper_mark_eV": -0.1}, "Te 5s": {"electrons_per_atom": 1.7, "centre_eV": -12.0, "lower_mark_eV": -12.8, "upper_mark_eV": -11.7}, "Te 5p": {"electrons_per_atom": 4.7, "centre_eV": -3.76, "lower_mark_eV": -4.7, "upper_mark_eV": -3.1}}, "states_at_the_fermi_level_per_eV_per_atom": 0.52, "mean_states_per_eV_per_atom_in_ranges_from_the_fermi_level": {"−1.5 to 0 eV": 0.22, "−0.3 to 0 eV": 0.46, "0 to 0.3 eV": 0.65, "0 to 1.5 eV": 3.29}, "shares_at_the_fermi_level_percent": {"La 5d": 60, "Ba 5d": 15, "La 4f": 13, "Te 5p": 6, "the rest": 6}, "states_at_the_fermi_level_per_eV_per_atom_of_its_element": {"Ba 5d": 0.47, "La 5d": 0.94, "La 4f": 0.21, "Te 5s": 0.003, "Te 5p": 0.059}}, "structure": {"cell": {"a": 4.649, "b": 6.634, "c": 14.093}, "sites": [["Ba", "2a", 0, 0, 0], ["La", "4i", 0, 0, 0.3381], ["Te", "2d", 0.5, 0, 0.5], ["Te", "4j", 0.5, 0, 0.1768]], "relaxed_in": "r²SCAN+rVV10", "starting_structure": "a calculated one from the Alexandria database"}, "ground_state": {"method": "r²SCAN+rVV10", "program": "our DFT code", "energy_above_hull_meV_per_atom": 43, "magnetic_order": "none"}, "notes_on_the_results": {"notes": ["Part of La 5d lies far down, among the s bands, which pull its lower mark down to −8.4 eV, and can pull its centre too, which comes out at −2.97 eV, so neither is given as a value.", "Within 1.5 eV of the Fermi level the density of states, per eV and atom and averaged over about 0.1 eV, is highest (10.68) at +1.25 eV. It stays above half of that from +1.02 to +1.38 eV. Unaveraged, it is under 0.002, as in a gap or a very light band, from about −2.53 to −1.23 eV.", "The remaining notes are on the crystal's structure and ground state.", "Another structure of this formula, one from OQMD in space group P-3m1, lies 29 meV per atom below the crystal."]}, "run_times": {"this_property": ["Our DFT code, r²SCAN+rVV10 single point with density of states, 2 runs (6 atoms, 8×8×8 k-mesh, 15×15×15 k-mesh for the density of states): 29 to 32 s each on 16 vCPUs (AMD EPYC).", "Of these, the runs added for the analysis of the shells (methods run: r²SCAN+rVV10) used 7.7 vCPU-minutes.", "Of these, the runs added for the analysis of the Fermi level (methods run: r²SCAN+rVV10) used 8.5 vCPU-minutes.", "A calculation may also rest on runs that weren't added for it."]}}